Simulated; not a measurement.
{"formula": "CaPd5Au7", "space_group": "Imm2", "property": "Bader charges", "method": {"name": "r²SCAN, with Bader's analysis of the density", "program": "our DFT code", "known_error": "In our tests on over 100 crystals, our DFT code's and VASP's mean charges of an element differed by 0.01 e in the median, and by about 0.3 e at most, in perchlorates, where our DFT code's match a calculation with all the electrons."}, "notes": ["Sites are numbered by element in the order of the structure's list, and are given only where an element's atoms differ by 0.05 e or more.", "A Bader charge is not an oxidation state: in a salt it's usually smaller, and in an alloy it also counts how the atoms share the space.", "Our own script averages the atoms' charges, and gives any maximum of the density on a bond between two like atoms of a non-metal or metalloid to those atoms.", "Electrons between the atoms, as in an electride, count as an atom's unless the density has a maximum there.", "The values leave out spin–orbit coupling."], "structure": {"cell": {"a": 5.461, "b": 9.243, "c": 9.211}, "sites": [["Ca", "2a", 0, 0, 0], ["Pd", "2b", 0, 0.5, 0.267], ["Pd", "8e", 0.2503, 0.2495, 0.7489], ["Au", "2a", 0, 0, 0.3401], ["Au", "2a", 0, 0, 0.6676], ["Au", "2b", 0, 0.5, 0.7221], ["Au", "4d", 0, 0.2904, 0.4974], ["Au", "4d", 0, 0.3422, 0]], "relaxed_in": "r²SCAN", "starting_structure": "a calculated one from the Alexandria database"}, "values": {"mean_charges_e": {"Ca": 1.53, "Pd": -0.04, "Au": -0.19}, "charges_of_unlike_sites_e": {"Au1": -0.14, "Au2": -0.19, "Au3": -0.2, "Au4": -0.25, "Au5": -0.16}, "mean_basin_volumes_Å3": {"Ca": 13.6, "Pd": 15.8, "Au": 19.9}}, "ground_state": {"method": "r²SCAN", "program": "our DFT code", "energy_above_hull_meV_per_atom": 44, "magnetic_order": "none"}, "run_times": {"this_property": ["Our DFT code, r²SCAN single point with Bader charges (13 atoms, 384 k-points): 54 s on 16 vCPUs (Intel Xeon)."]}}